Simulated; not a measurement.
{"formula": "Y3SbTe2", "space_group": "P-3m1", "property": "orbital make-up of the electronic states", "method": {"name": "r²SCAN+rVV10, with Löwdin's projections of the states", "program": "our DFT code", "known_error": "In our tests on 61 crystals, our DFT code and VASP agreed within 0.05 eV on a centre and 1 point on a share nine times in ten, but another choice of orbitals often changes a share by 10 to 60% of itself, and typically moves a centre by 0.1 eV, or by 0.3 for an early metal's d and 0.7 for a metal's p."}, "notes": ["Our DFT code projects the states on free atoms' orbitals, made orthogonal by Löwdin's method, and our own script averages over energy, so counts and shares are approximate.", "A shell's centre is the mean energy of the middle 80% of its filled states, over all its element's atoms, and its marks are the means around their 10% and 90% points. Its count includes its share of the bonds, so a formally empty shell has one too.", "Energies are from the Fermi level, and states are counted down to −17 eV. A shell may have gaps between its marks, so its centre is a mean and needn't be a level. Weight in a distant band can pull a mark far out, and the centre too.", "Densities of states are of both spins, and are converged to about 5%, except beside narrow peaks and in dips. Those at the Fermi level are averaged over about 0.1 eV, so beside a steep edge they take in its tail.", "The rest of the states lies in shells that aren't named, such as most elements' outer s, or in no orbital, as between the atoms. Most metals' empty p shells aren't projected on, so their neighbours' counts and shares take in part of that weight.", "The d shell of Y is wide enough to take in part of the neighbours' states, so its weight in the filled states and at the Fermi level can be too high.", "These states are calculated without spin–orbit coupling, which would split Sb 5p and Te 5p."], "values": {"filled_shells": {"Y 4d": {"electrons_per_atom": 2.2, "centre_eV": null, "lower_mark_eV": null, "upper_mark_eV": -0.3}, "Sb 5s": {"electrons_per_atom": 1.5, "centre_eV": -10.03, "lower_mark_eV": -10.4, "upper_mark_eV": -9.3}, "Sb 5p": {"electrons_per_atom": 3.9, "centre_eV": -3.09, "lower_mark_eV": -4.6, "upper_mark_eV": -2.2}, "Te 5s": {"electrons_per_atom": 1.6, "centre_eV": -12.92, "lower_mark_eV": -13.3, "upper_mark_eV": -12.6}, "Te 5p": {"electrons_per_atom": 4.5, "centre_eV": -4.62, "lower_mark_eV": -5.8, "upper_mark_eV": -3.4}}, "states_at_the_fermi_level_per_eV_per_atom": 0.48, "mean_states_per_eV_per_atom_in_ranges_from_the_fermi_level": {"−1.5 to 0 eV": 0.22, "−0.3 to 0 eV": 0.41, "0 to 0.3 eV": 0.52, "0 to 1.5 eV": 0.81}, "shares_at_the_fermi_level_percent": {"Y 4d": 83, "Te 5p": 6, "Sb 5p": 3, "Te 5s": 1, "the rest": 7}, "states_at_the_fermi_level_per_eV_per_atom_of_its_element": {"Y 4d": 0.8, "Sb 5s": 0.005, "Sb 5p": 0.092, "Te 5s": 0.007, "Te 5p": 0.081}}, "structure": {"cell": {"a": 4.354, "c": 10.658}, "sites": [["Y", "1a", 0, 0, 0], ["Y", "2d", "1/3", "2/3", 0.34], ["Sb", "1b", 0, 0, 0.5], ["Te", "2d", "1/3", "2/3", 0.833]], "relaxed_in": "r²SCAN+rVV10", "starting_structure": "a calculated one from the Open Quantum Materials Database"}, "ground_state": {"method": "r²SCAN+rVV10", "program": "our DFT code", "energy_above_hull_meV_per_atom": 14, "magnetic_order": "none"}, "notes_on_the_results": {"notes": ["Part of Y 4d lies far down, among the s bands, which pull its lower mark down to −8.9 eV, and can pull its centre too, which comes out at −3.36 eV, so neither is given as a value.", "Within 1.5 eV of the Fermi level the density of states, per eV and atom and averaged over about 0.1 eV, is highest (1.35) at the upper end of that range. Within 1.5 eV of the Fermi level it is lowest (0.033) at the lower end of that range.", "The remaining notes are on the crystal's structure and ground state.", "Another structure of this formula, one from Alexandria in space group Immm, lies 9 meV per atom below the crystal."]}, "run_times": {"this_property": ["Our DFT code, r²SCAN+rVV10 single point with density of states (6 atoms, 400 k-points, 2,023-point k-mesh for the density of states): 22 s on 16 vCPUs (Intel Xeon)."]}}